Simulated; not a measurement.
{"formula": "Mg2Co5PtB2", "space_group": "P4/mbm", "property": "magnetic ground state among collinear orders", "method": {"name": "r²SCAN", "program": "dft", "known_error": "On metals of V to Ni other than oxides and halides in our tests, it told rightly whether a magnet has a net moment or is an antiferromagnet in 82 of 96, made strong magnets' net moments 14% too large on average, and gave moments to 13 of 22 that have no magnetic order. Its competing phases and elements may have used any of our builds. Put on one zero, their energies agreed within 0.13 meV per atom in nine of ten, but about one magnetic run in fifty ended in another state."}, "notes": ["The moments are spins alone, and a site's is that within a sphere whose radius is about 0.4 of its atom's shortest bond.", "A label such as Co1 counts that element's sites, in the structure's order.", "The values with spin–orbit coupling rest on a further run, with no atom moved and the spins started along c. All the others leave it out.", "Moments that are too large can reverse the polarisation's sign, as they do in iron.", "r²SCAN puts the magnetic metals Cr, Fe and Co too low in energy beside many of their compounds, so one that has been made can seem unstable, most of all where that element is among its competing phases.", "In our tests r²SCAN made most magnetic metals' net moments too large, a few by over half. A weak moment can be several times too large, and even a large one may not be real."], "caution": "Some of these results are doubtful; see the notes after them.", "values": {"magnetic_order": "ferrimagnetic", "kind_of_order_is_decided_in_this_method": false, "net_moment_μB_per_formula_unit": 4.17, "magnetisation_T": 0.43, "site_moments_μB": {"Pt": 0.47, "Co1": -0.61, "Co2": 1.18, "B": -0.06}, "spin_polarisation_at_fermi_level_percent": -13, "with_spin_orbit": {"sizes_of_spin_moments_μB": {"Co": {"from": 0.61, "to": 1.17}, "Pt": 0.46}, "net_spin_moment_μB_per_formula_unit": 4.11}, "without_it_on_the_same_k_points": {"sizes_of_spin_moments_μB": {"Co": {"from": 0.61, "to": 1.2}, "Pt": 0.46}, "net_spin_moment_μB_per_formula_unit": 4.23}, "list_of_orders": [{"order": "the ground state's order (spins opposed in all of the Co1–Co2 pairs at 2.51 Å, none of the Co2–Co2 pairs at 3.01 Å and all of the Co1–Co2 pairs at 4.35 Å)", "energy_meV_per_magnetic_atom": 0}, {"order": "spins opposed in all of the Co1–Co2 pairs at 2.51 Å, all of the Co2–Co2 pairs at 3.01 Å and none of the Co1–Co2 pairs at 4.35 Å (no moment on Pt)", "energy_meV_per_magnetic_atom": 1.3}, {"order": "spins opposed in 3/4 of the Co1–Co2 pairs at 2.51 Å, half of the Co2–Co2 pairs at 3.01 Å and 1/4 of the Co1–Co2 pairs at 4.35 Å (0.3 μB on Pt)", "energy_meV_per_magnetic_atom": 5.1}]}, "structure": {"cell": {"a": 8.929, "c": 2.819}, "sites": [["Mg", "4g", 0.1775, 0.6775, 0], ["Pt", "2a", 0, 0, 0], ["Co", "2c", 0, 0.5, 0.5], ["Co", "8j", 0.0695, 0.2278, 0.5], ["B", "4g", 0.3811, 0.8811, 0]], "relaxed_in": "r²SCAN", "starting_structure": "a guess, made by putting other elements into a known structure and scaling its cell"}, "ground_state": {"method": "r²SCAN", "program": "dft", "energy_above_hull_meV_per_atom": 229}, "notes_on_the_results": {"notes": ["By their coarse meshes of k-points, the list's energies can be several meV off.", "The polarisation is averaged over about 0.1 eV, and is negative since it favours the minority spin.", "The magnetic order is undecided, since the lowest states are too close to rank with confidence. One of them has opposed spins and no net moment, and the values are for another. Spins are opposed in all of the Co1–Co2 pairs at 2.51 Å and in none of the Co2–Co2 pairs at 2.56 Å.", "This is the lowest state found from 58 collinear starts. The list's distances and energies, per Co, are from rougher runs with fewer k-points, on the structure relaxed from parallel spins. Some spins of a parallel start turned over by themselves, so there is no relaxed parallel state to compare with. The list leaves out further states, from +6.5 up."]}}